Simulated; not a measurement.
{"formula": "VPtSi", "space_group": "Pnma", "property": "relaxed structure and formation energy", "method": {"name": "r²SCAN", "program": "dft", "known_error": "On alloys and other crystals with few anions or none in our tests, it missed measured formation enthalpies by 0.05 eV per atom and volumes by 1.5% on average. Its competing phases and elements may have used any of our builds. Put on one zero, their energies agreed within 0.13 meV per atom in nine of ten, but about one magnetic run in fifty ended in another state."}, "notes": ["A learned potential took the relaxation's first steps, and DFT finished it. No distortion of lower symmetry was looked for, except any that an order of spins or orbitals brings, so the crystal may be unstable against one.", "The values with spin–orbit coupling rest on a further run, with no atom moved and the spins started along c. All the others leave it out.", "The hull is built from a list of measured and predicted phases of these elements, in the same method. Most of those were relaxed by a learned potential and then loosely by DFT, which in a few left the potential's cell as it was.", "In our tests the cohesive energies of 22 transition metals missed by 0.4 eV per atom on average, and a compound carries its elements' errors in proportion.", "The formation energy is relative to bcc V, fcc Pt and diamond Si.", "r²SCAN can choose the wrong magnetic order, or give one to a crystal that really has none."], "caution": "Some of these results are doubtful; see the notes after them.", "values": {"formation_energy_eV_per_atom": -0.787, "energy_above_hull_meV_per_atom": 0, "cohesive_energy_eV_per_atom": 5.79, "band_gap_eV": 0.09, "gap_is_direct": false, "least_direct_gap_eV": 0.36, "density_g_per_cm3": 10.53, "volume_Å3_per_atom": 14.4, "magnetic_order": "antiferromagnetic", "kind_of_order_is_decided_in_this_method": true, "net_moment_μB_per_formula_unit": 0.0, "formation_energy_with_spin_orbit_eV_per_atom": -0.778, "band_gap_with_spin_orbit_eV": 0.1, "dimensions_of_bonding": 3, "is_polar": false, "nearest_neighbours_Å": {"Pt–Si": 2.35, "V–Si": 2.59}, "neighbours": {"V": "5 Si (1 at 2.59, 2 at 2.65 and 2 at 2.75 Å), 6 Pt (2 at 2.88, 3 at 2.91 and 1 at 2.92 Å) and 4 V (2 at 3.19 and 2 at 3.29 Å)", "Pt": "4 Si (1 at 2.35, 2 at 2.42 and 1 at 2.47 Å), 2 Pt at 2.85 Å and 6 V (2 at 2.88, 3 at 2.91 and 1 at 2.92 Å) [distorted cuboctahedron]", "Si": "4 Pt (1 at 2.35, 2 at 2.42 and 1 at 2.47 Å) and 5 V (1 at 2.59, 2 at 2.65 and 2 at 2.75 Å)"}, "shortest_distances_of_other_pairs_Å": {"Si–Si": 3.61}, "lowest_mixture_of_other_formulas": [{"formula": "V5Si3", "space_group": "I4/mcm", "share_of_atoms": 0.485, "formation_energy_eV_per_atom": -0.622, "structure_is_from": "the Materials Project"}, {"formula": "Pt2Si", "space_group": "I4/mmm", "share_of_atoms": 0.455, "formation_energy_eV_per_atom": -0.769, "structure_is_from": "the Materials Project"}, {"formula": "VPt", "space_group": "Pmma", "share_of_atoms": 0.061, "formation_energy_eV_per_atom": -0.678, "structure_is_from": "the Materials Project"}], "energy_above_that_mixture_meV_per_atom": -95}, "structure": {"cell": {"a": 6.209, "b": 3.852, "c": 7.227}, "sites": [["V", "4c", 0.0284, 0.25, 0.1745], ["Pt", "4c", 0.1513, 0.25, 0.5651], ["Si", "4c", 0.2595, 0.25, 0.8768]], "relaxed_in": "r²SCAN", "before_relaxation": {"source": "a calculated one from the Alexandria database", "space_group": "Pnma", "cell": {"a": 6.127, "b": 3.851, "c": 7.261}, "sites": [["V", "4c", 0.0298, 0.25, 0.1746], ["Pt", "4c", 0.1498, 0.25, 0.566], ["Si", "4c", 0.2476, 0.25, 0.8804]]}}, "notes_on_the_results": {"notes": ["Learned potentials relaxed some other structures of this formula and put them higher, and DFT didn't calculate them. The nearest is in space group F-43m, and is estimated to lie about 175 meV per atom higher.", "The relaxed crystal is itself among the listed phases, one built by analogy with a form of TaPtSi.", "The band gap is indirect, from a point near k = (0.33, 0, 0) to Γ. The least direct gap lies at a point near k = (0, 0.09, 0). Here k is in the reciprocal axes of the conventional cell.", "Spin–orbit coupling changes the gap by at most a third, and on average narrows the direct gaps by under a third of the least one, so the bands are taken not to be inverted by it.", "Calculated moments can open a gap as narrow as this crystal's in one that is really a metal, as r²SCAN's do in TaSe₂, though a real gap may also be wider."]}, "run_times": {"relaxation_and_ground_state": ["The learned potential PET-OMat, first guess at the structure, which DFT may not use (12 atoms): 9 s on 4 vCPUs (AMD EPYC).", "r²SCAN single point, 7 runs (12 atoms): from 14 s (280 k-points, light settings) to 43 s (224 k-points, spin-polarised) on 4 vCPUs (AMD EPYC), summing to 3.1 min.", "r²SCAN single point, 23 runs (spin-polarised): from 7 s (12 atoms, 300 k-points, light settings) to 52 s (24 atoms, 189 k-points, light settings) on 16 vCPUs, summing to 7.7 min.", "r²SCAN relaxation, 5 runs (spin-polarised): from 13 s (12 atoms, 224 k-points, 6 steps) to 60 s (24 atoms, 120 k-points, 11 steps) on 16 vCPUs (AMD EPYC), summing to 2.3 min.", "r²SCAN single point with band energies, 3 runs (12 atoms, 224 k-points, spin-polarised): from 13 s (bands at 7 k-points) to 32 s (bands at 157 k-points) on 16 vCPUs (AMD EPYC), summing to 61 s.", "r²SCAN single point with band energies (12 atoms, 72 k-points, bands at 16 k-points, spin-polarised): 23 s on 4 vCPUs (AMD EPYC).", "r²SCAN+SOC single point with band energies, 2 runs (12 atoms, 72 k-points): 18 s (bands at 16 k-points) and 19 s (with a search for the band edges over many further k-points) on 16 vCPUs (AMD EPYC).", "Together these used 3.3 vCPU-hours."]}}